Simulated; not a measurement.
{"formula": "Ti4Pd2Zn", "space_group": "R-3m", "property": "orbital make-up of the electronic states", "method": {"name": "r²SCAN, with Löwdin's projections of the states", "program": "our DFT code", "known_error": "In our tests on 61 crystals, our DFT code and VASP agreed within 0.05 eV on a centre and 1 point on a share nine times in ten, but another choice of orbitals often changes a share by 10 to 60% of itself, and typically moves a centre by 0.1 eV, or by 0.3 for an early metal's d and 0.7 for a metal's p."}, "notes": ["Our DFT code projects the states on free atoms' orbitals, made orthogonal by Löwdin's method, and our own script averages over energy, so counts and shares are approximate.", "A shell's centre is the mean energy of the middle 80% of its filled states, over all its element's atoms, and its marks are the means around their 10% and 90% points. Its count includes its share of the bonds, so a formally empty shell has one too.", "In our tests against measurement (in arXiv:1505.05245 and arXiv:2007.11150), r²SCAN put the d states of Zn and Cd 1.6 to 3.2 eV too high.", "Energies are from the Fermi level, and states are counted down to −12 eV, or −17 for Ti 3d and Zn 3d. A shell may have gaps between its marks, so its centre is a mean and needn't be a level. Weight in a distant band can pull a mark far out, and the centre too.", "Densities of states are of both spins, and are converged to about 5%, except beside narrow peaks and in dips. Those at the Fermi level are averaged over about 0.1 eV, so beside a steep edge they take in its tail.", "The rest of the states lies in shells that aren't named, such as most elements' outer s, or in no orbital, as between the atoms. Most metals' empty p shells aren't projected on, so their neighbours' counts and shares take in part of that weight.", "The remaining notes are on the crystal's structure and ground state.", "r²SCAN can give a metal moments that are too large, or that the real one lacks, and can choose the wrong order."], "structure": {"cell": {"a": 4.407, "c": 19.407}, "sites": [["Ti", "6c", 0, 0, 0.1438], ["Ti", "6c", 0, 0, 0.4256], ["Pd", "6c", 0, 0, 0.2836], ["Zn", "3a", 0, 0, 0]], "relaxed_in": "r²SCAN", "starting_structure": "a calculated one from the Alexandria database"}, "values": {"filled_shells": {"Ti 3d": {"electrons_per_atom": 3.0, "centre_eV": -1.46, "lower_mark_eV": -4.0, "upper_mark_eV": -0.3}, "Pd 4d": {"electrons_per_atom": 9.2, "centre_eV": -3.94, "lower_mark_eV": -4.9, "upper_mark_eV": -2.8}, "Zn 3d": {"electrons_per_atom": 10.0, "centre_eV": -7.24, "lower_mark_eV": -7.3, "upper_mark_eV": -6.9}}, "states_at_the_fermi_level_per_eV_per_atom": 0.59, "mean_states_per_eV_per_atom_in_ranges_from_the_fermi_level": {"−1.5 to 0 eV": 0.93, "−0.3 to 0 eV": 0.68, "0 to 0.3 eV": 0.78, "0 to 1.5 eV": 0.93}, "shares_at_the_fermi_level_percent": {"Ti 3d": 64, "Pd 4d": 10, "the rest": 26}, "states_at_the_fermi_level_per_eV_per_atom_of_its_element": {"Ti 3d": 0.67, "Pd 4d": 0.21, "Zn 3d": 0.006}}, "ground_state": {"method": "r²SCAN", "program": "our DFT code", "energy_above_hull_meV_per_atom": 54, "magnetic_order": "antiferromagnetic"}, "notes_on_the_results": {"notes": ["Within 1.5 eV of the Fermi level the density of states, per eV and atom and averaged over about 0.1 eV, is highest (1.39) at −0.65 eV. It stays above half of that from −1.48 to −0.12 eV. Within 1.5 eV of the Fermi level it is lowest (0.57) at −0.05 eV."]}, "run_times": {"this_property": ["Our DFT code, r²SCAN single point with density of states (14 atoms, 9×9×9 k-mesh, 17×17×17 k-mesh for the density of states, spin-polarised): 1.8 min on 16 vCPUs (AMD EPYC)."]}}